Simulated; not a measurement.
{"material": "amorphous SiO₂/largely crystalline HfO₂ with an oxide layer of 50% Bi and 50% Ge", "family": "dipole layers between amorphous silica and largely crystalline hafnia", "design": {"dopant": "Ge", "codopant": "Bi", "share": 50}, "added_cations_1e14_per_cm2": {"Bi": 3.63, "Ge": 3.63}, "method": "Learned potentials made this structure. NEP89 quenched the two films, and PET-MAD relaxed them, and then, with every mass set to 25 u, melted the middle of the stack at 5000 K, held it at 3200 K for 4.5 ps, cooled it to 1400 K in 9 ps and then to 100 K, and relaxed it. r²SCAN at 500 eV (PAW, Γ point, dipole correction) then relaxed it for up to 12 steps, towards 0.12 eV/Å. Atoms tagged 0 stayed where the potentials put them, and those tagged 2 moved as one body. The undoped stacks' and crystalline oxides' values were calculated beforehand in the DFT code, with the same PAW files. A threshold shift is the vacuum step of a blank, which is the same stack with a layer of HfO₂, less this stack's.", "check_against_measurements": "This method missed its check: for six elements, differences between mean shifts were 0.32 V off, where 0.25 was allowed and predicting no change gives 0.44. That supports a large change's direction, and not its size. The other quantities are unchecked. No measured shift was compared for Bi. No measured shift was compared for Ge.", "limits": "There is no silicon channel, gate metal or fixed charge, and the layer was put at the interface by hand. The potentials have no explicit long-range electrostatics. PET-MAD's energies favour large dipoles more than r²SCAN's do, so it probably exaggerates differences between layers. The slab's free faces can set its gap. The melt's height is fixed by an assumed volume for each oxide, which the added thickness mostly repeats.", "note": "This is one small glass. Its step scatters from glass to glass by 0.6 to 1.2 V, depending on the layer, so only the mean of many is a prediction. A state's shares are as the DFT code divides it among the atoms, and another division would give other shares.", "zero_of_the_shifts": "The blank only adds HfO₂ to HfO₂, which should shift nothing, yet its vacuum step lies 0.26 ± 0.05 V from that of the stack with no layer, for an unknown cause. So the zero of these shifts is unsure by about that much, and those from the blank were mostly more negative than the measured ones.", "threshold_shift_of_all_cells_V": {"mean": -0.493, "standard_error": 0.067, "cells": 128, "mean_from_the_stack_with_no_layer": -0.228}, "r2SCAN": {"vacuum_step_hafnia_less_silica_eV": -0.833, "slab_gap_eV": 3.62, "highest_filled_state_shares": {"O": 0.79, "Si": 0.01, "Hf": 0.01, "Ge": 0.01, "Bi": 0.19}, "lowest_empty_state_shares": {"O": 0.46, "Si": 0.02, "Hf": 0.01, "Ge": 0.06, "Bi": 0.44}, "threshold_shift_V": -0.847, "largest_force_left_eV_per_angstrom": 0.042, "dopants": {"Bi": {"effective_coordination_number": 3.53, "oxygen_bond_angstrom": 2.179, "share_of_its_oxygens_on_Si": 0.33, "share_of_its_oxygens_on_Hf": 0.5}, "Ge": {"effective_coordination_number": 3.96, "oxygen_bond_angstrom": 1.752, "share_of_its_oxygens_on_Si": 0.31, "share_of_its_oxygens_on_Hf": 0.31}}, "Si_O_Si_bridges": 42, "oxygens_on_one_Si": 12, "O_O_bonds": 0}, "structure_from_the_learned_potentials": {"cell_angstrom": [10.5, 10.5, 30.0], "elements": "O O Si O O Si O Si Si O O O Si O O O O O O O O O O Si O O O O O Si Si O Si Si O O O O Si O O O O Si Si O Si Si Si O O Si Si O Si O O O Si O O O Si O Si O O Si O O O Si O O Hf O O O Hf O Hf O O O O O O Hf O O Hf O O O O O Hf O Hf O Hf O Hf O Hf Hf O Hf Hf Hf O Hf O O Hf O O Hf O Hf O Hf O O O O O O O O Hf Hf O Hf O O O O Hf O Hf O O O Ge O O O Ge Ge Bi Bi O O O O O O O Bi O Bi O O O Ge", "tags": "1011100100000111101111000110011001011110001000101000001011010010000110101212212112111221121111211222112222122221212121221122122111121112222112121111111111111111111111", "positions_angstrom": [[8.31, 9.906, 19.169], [4.267, 9.809, 9.105], [2.832, 0.794, 12.386], [4.664, 0.469, 17.169], [2.661, 0.9, 10.737], [1.011, 0.326, 7.058], [6.202, 9.382, 7.185], [8.031, 10.404, 12.316], [4.406, 6.244, 7.526], [1.91, 1.123, 5.956], [3.037, 5.492, 7.917], [6.726, 3.792, 5.497], [10.164, 8.204, 6.945], [1.173, 6.472, 10.254], [4.024, 3.877, 15.066], [3.604, 9.905, 12.656], [8.643, 3.564, 11.731], [7.624, 4.59, 7.915], [2.403, 8.846, 10.529], [7.755, 0.098, 13.877], [1.36, 0.567, 13.126], [3.646, 2.023, 13.02], [8.337, 10.475, 8.175], [10.288, 6.881, 9.486], [7.386, 8.302, 9.224], [1.907, 4.008, 9.665], [7.431, 1.2, 11.502], [5.408, 3.419, 7.779], [9.9, 5.67, 8.48], [2.811, 8.6, 12.078], [5.365, 9.539, 17.152], [10.489, 1.35, 7.763], [3.357, 1.663, 6.483], [2.105, 5.213, 10.752], [8.288, 2.269, 6.843], [1.458, 4.652, 12.123], [3.729, 5.495, 10.888], [10.431, 3.321, 14.098], [7.549, 7.736, 10.717], [9.252, 4.658, 5.993], [2.946, 2.609, 7.764], [0.332, 9.541, 6.332], [3.365, 6.437, 15.183], [2.288, 4.052, 8.092], [7.985, 3.82, 6.525], [8.599, 2.178, 9.479], [7.744, 2.655, 10.766], [4.647, 9.438, 7.564], [2.775, 10.151, 9.647], [0.233, 6.815, 6.31], [1.908, 10.267, 8.282], [6.268, 4.406, 8.768], [8.918, 1.454, 8.081], [4.84, 5.424, 6.161], [0.369, 9.734, 13.232], [10.433, 8.205, 8.559], [1.365, 8.486, 12.83], [6.517, 3.612, 10.178], [7.622, 9.087, 7.838], [9.058, 7.057, 10.606], [4.16, 0.255, 6.711], [5.475, 5.844, 8.735], [9.819, 7.796, 15.412], [4.175, 7.852, 7.317], [10.364, 5.351, 6.948], [8.543, 8.26, 6.786], [1.026, 4.237, 7.091], [4.843, 6.286, 11.814], [3.888, 7.473, 12.363], [4.233, 2.712, 5.567], [9.678, 10.226, 12.225], [5.255, 3.833, 6.182], [2.834, 1.47, 15.549], [6.604, 0.883, 24.443], [6.66, 2.833, 20.346], [6.607, 4.382, 24.453], [1.353, 0.881, 24.443], [8.24, 2.273, 19.212], [2.648, 9.623, 24.074], [5.081, 6.058, 19.015], [6.672, 6.156, 20.322], [9.374, 2.63, 22.684], [5.774, 0.849, 20.7], [1.536, 3.803, 16.642], [3.056, 9.636, 18.961], [9.045, 7.882, 24.495], [6.652, 6.129, 22.491], [1.398, 6.125, 20.293], [5.548, 4.438, 20.949], [6.649, 9.632, 22.486], [9.373, 8.011, 19.115], [0.292, 0.874, 20.831], [0.198, 7.94, 20.796], [5.44, 7.92, 20.833], [6.653, 2.639, 22.489], [8.771, 4.637, 17.161], [9.438, 4.173, 18.976], [1.401, 6.127, 22.491], [2.651, 2.626, 24.077], [6.605, 7.884, 24.444], [6.878, 9.461, 20.443], [7.923, 4.567, 20.22], [7.9, 9.629, 24.07], [4.121, 9.625, 22.684], [10.487, 0.88, 22.97], [7.901, 2.628, 24.074], [4.509, 8.17, 17.06], [7.901, 6.129, 24.076], [2.649, 6.124, 24.079], [10.486, 7.879, 22.97], [3.794, 7.876, 24.501], [4.224, 0.888, 19.131], [3.799, 4.375, 24.503], [5.2, 2.744, 18.959], [5.235, 7.877, 22.973], [8.015, 7.812, 20.713], [4.123, 6.127, 22.69], [9.482, 0.862, 18.209], [1.352, 7.876, 24.446], [10.49, 4.38, 22.974], [2.591, 4.421, 19.917], [1.532, 9.675, 20.356], [9.045, 0.877, 24.495], [9.372, 9.631, 22.678], [2.521, 6.728, 18.223], [3.793, 0.871, 24.497], [1.403, 2.636, 22.49], [2.673, 7.725, 20.625], [0.239, 4.299, 20.829], [2.848, 0.993, 20.654], [4.074, 7.833, 19.21], [5.24, 4.379, 22.977], [10.324, 6.107, 19.01], [1.507, 2.535, 20.333], [0.239, 9.591, 18.792], [4.126, 2.629, 22.69], [1.399, 9.627, 22.487], [9.049, 4.378, 24.497], [5.235, 0.877, 22.971], [6.057, 5.617, 15.947], [7.822, 6.221, 16.607], [1.356, 4.379, 24.452], [7.589, 6.845, 18.506], [9.373, 6.129, 22.687], [7.118, 0.55, 15.422], [5.269, 5.45, 13.139], [6.256, 6.787, 11.134], [5.853, 1.699, 14.93], [4.777, 5.468, 14.816], [4.195, 2.163, 14.724], [2.406, 7.907, 16.417], [0.108, 2.899, 12.12], [2.685, 2.109, 18.379], [8.229, 1.024, 16.638], [10.231, 9.196, 14.634], [5.663, 9.414, 18.799], [0.473, 0.93, 16.801], [8.599, 6.919, 14.845], [0.178, 2.586, 18.776], [3.866, 4.415, 18.225], [0.653, 6.832, 15.478], [1.353, 4.756, 14.729], [9.316, 7.981, 16.96], [7.465, 8.998, 11.742], [6.515, 9.489, 16.033], [1.742, 2.064, 16.833]]}, "structure_after_r2SCAN": {"cell_angstrom": [10.5, 10.5, 30.0], "elements": "O O Si O O Si O Si Si O O O Si O O O O O O O O O O Si O O O O O Si Si O Si Si O O O O Si O O O O Si Si O Si Si Si O O Si Si O Si O O O Si O O O Si O Si O O Si O O O Si O O Hf O O O Hf O Hf O O O O O O Hf O O Hf O O O O O Hf O Hf O Hf O Hf O Hf Hf O Hf Hf Hf O Hf O O Hf O O Hf O Hf O Hf O O O O O O O O Hf Hf O Hf O O O O Hf O Hf O O O Ge O O O Ge Ge Bi Bi O O O O O O O Bi O Bi O O O Ge", "tags": "1011100100000111101111000110011001011110001000101000001011010010000110101212212112111221121111211222112222122221212121221122122111121112222112121111111111111111111111", "positions_angstrom": [[8.146, 10.372, 19.019], [4.267, 9.809, 9.105], [2.861, 0.957, 12.297], [4.545, 0.922, 16.99], [2.719, 1.005, 10.649], [1.011, 0.326, 7.058], [6.202, 9.382, 7.185], [8.019, 10.482, 12.285], [4.406, 6.244, 7.526], [1.91, 1.123, 5.956], [3.037, 5.492, 7.917], [6.726, 3.792, 5.497], [10.164, 8.204, 6.945], [1.196, 6.514, 10.212], [3.924, 4.127, 15.022], [3.609, 10.063, 12.633], [8.62, 3.575, 11.724], [7.624, 4.59, 7.915], [2.362, 8.953, 10.55], [7.757, 0.246, 13.836], [1.368, 0.737, 13.001], [3.62, 2.224, 12.906], [8.337, 10.475, 8.175], [10.288, 6.881, 9.486], [7.386, 8.302, 9.224], [1.929, 4.03, 9.667], [7.36, 1.224, 11.448], [5.408, 3.419, 7.779], [9.9, 5.67, 8.48], [2.813, 8.744, 12.09], [5.21, 9.974, 17.017], [10.489, 1.35, 7.763], [3.357, 1.663, 6.483], [2.127, 5.264, 10.725], [8.288, 2.269, 6.843], [1.476, 4.732, 12.092], [3.733, 5.597, 10.864], [10.425, 3.472, 14.062], [7.572, 7.774, 10.727], [9.252, 4.658, 5.993], [2.946, 2.609, 7.764], [0.332, 9.541, 6.332], [3.226, 6.709, 15.099], [2.288, 4.052, 8.092], [7.985, 3.82, 6.525], [8.599, 2.178, 9.479], [7.729, 2.671, 10.753], [4.647, 9.438, 7.564], [2.787, 10.209, 9.632], [0.233, 6.815, 6.31], [1.908, 10.267, 8.282], [6.268, 4.406, 8.768], [8.918, 1.454, 8.081], [4.84, 5.424, 6.161], [0.373, 9.925, 13.168], [10.433, 8.205, 8.559], [1.373, 8.648, 12.859], [6.504, 3.623, 10.171], [7.622, 9.087, 7.838], [9.07, 7.067, 10.611], [4.16, 0.255, 6.711], [5.475, 5.844, 8.735], [9.694, 8.134, 15.348], [4.175, 7.852, 7.317], [10.364, 5.351, 6.948], [8.543, 8.26, 6.786], [1.026, 4.237, 7.091], [4.834, 6.401, 11.788], [3.894, 7.614, 12.315], [4.233, 2.712, 5.567], [9.672, 10.37, 12.152], [5.255, 3.833, 6.182], [2.666, 1.798, 15.387], [6.464, 1.359, 24.293], [6.511, 3.3, 20.204], [6.467, 4.858, 24.303], [1.212, 1.357, 24.293], [8.103, 2.746, 19.081], [2.508, 10.099, 23.924], [4.91, 6.526, 18.89], [6.517, 6.619, 20.186], [9.234, 3.107, 22.534], [5.626, 1.32, 20.553], [1.425, 4.204, 16.484], [2.886, 10.1, 18.798], [8.905, 8.359, 24.345], [6.512, 6.605, 22.341], [1.254, 6.591, 20.141], [5.392, 4.899, 20.79], [6.509, 10.108, 22.336], [9.212, 8.467, 18.995], [0.135, 1.343, 20.667], [0.054, 8.405, 20.651], [5.293, 8.402, 20.684], [6.513, 3.115, 22.339], [8.614, 5.088, 17.044], [9.287, 4.631, 18.857], [1.26, 6.603, 22.341], [2.511, 3.102, 23.927], [6.464, 8.36, 24.294], [6.726, 9.933, 20.3], [7.767, 5.032, 20.086], [7.76, 10.105, 23.92], [3.98, 10.101, 22.534], [10.346, 1.356, 22.82], [7.761, 3.105, 23.924], [4.348, 8.61, 16.926], [7.761, 6.606, 23.926], [2.509, 6.6, 23.929], [10.346, 8.356, 22.82], [3.654, 8.353, 24.351], [4.081, 1.339, 18.98], [3.659, 4.851, 24.353], [5.06, 3.199, 18.798], [5.095, 8.353, 22.823], [7.862, 8.285, 20.582], [3.983, 6.603, 22.54], [9.342, 1.319, 18.087], [1.212, 8.352, 24.296], [10.349, 4.856, 22.824], [2.454, 4.873, 19.781], [1.377, 10.138, 20.204], [8.905, 1.353, 24.344], [9.232, 10.107, 22.528], [2.364, 7.17, 18.116], [3.653, 1.348, 24.347], [1.263, 3.112, 22.34], [2.528, 8.199, 20.498], [0.096, 4.769, 20.674], [2.71, 1.463, 20.499], [3.92, 8.307, 19.089], [5.1, 4.855, 22.827], [10.172, 6.574, 18.878], [1.363, 3.004, 20.182], [0.08, 10.033, 18.655], [3.985, 3.105, 22.54], [1.259, 10.104, 22.337], [8.908, 4.854, 24.347], [5.094, 1.353, 22.821], [5.883, 5.978, 15.925], [7.65, 6.655, 16.507], [1.216, 4.855, 24.302], [7.415, 7.306, 18.387], [9.233, 6.606, 22.537], [7.038, 0.869, 15.294], [5.226, 5.602, 13.135], [6.263, 6.852, 11.124], [5.776, 1.959, 14.683], [4.641, 5.726, 14.776], [4.101, 2.426, 14.63], [2.263, 8.261, 16.276], [0.11, 2.987, 12.115], [2.555, 2.551, 18.21], [8.091, 1.462, 16.503], [10.228, 9.498, 14.589], [5.486, 9.889, 18.664], [0.323, 1.35, 16.686], [8.473, 7.295, 14.73], [0.041, 3.059, 18.625], [3.738, 4.866, 18.094], [0.483, 7.129, 15.502], [1.17, 5.113, 14.608], [9.14, 8.402, 16.853], [7.509, 9.043, 11.74], [6.405, 9.848, 15.956], [1.611, 2.461, 16.672]]}, "run_times": ["melt and quench of 2 cells with the learned potential PET-MAD, 64 runs (166 atoms): 2,166 to 7,622 s each on 4 vCPUs (AMD EPYC, Intel Xeon).", "r²SCAN relaxation, 128 runs (166 atoms): 136 to 1,329 s each on 16 vCPUs (AMD EPYC, Intel Xeon).", "HSE06 single point, 4 runs (166 atoms): 404 to 640 s each on 16 vCPUs (AMD EPYC, Intel Xeon)."]}